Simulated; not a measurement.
{"formula": "BaMg2As2", "space_group": "P-3m1", "property": "point defect", "of": {"defect": "K on Ba's site"}, "method": {"name": "HSE06 supercell at one k-point, with the atoms held where r²SCAN+rVV10 left them after a search in PBEsol, and corrected for its size", "program": "VASP 6.6.1, with our DFT code for the band gap and the permittivities, and pydefect 0.10.1 for the correction", "known_error": "Only two deep acceptors' levels were checked, which were 0.06 and 0.13 eV deeper than measured."}, "notes": ["Charges from +3 to −1 were calculated, in a supercell of 50 atoms whose images lie 10.9 Å apart. There, at one mean-value k-point, away from Γ, VASP relaxed 14 defect structures with PBEsol, and then, with r²SCAN+rVV10, the best at each charge that the defect held. A relaxation stops, often at its first step in the second functional, once it is predicted to gain under 4 meV more in the first or 8 meV in the second, and that gain is counted. One that runs out of steps may have up to 50 meV left. The size correction (after Kumagai and Oba) uses a static permittivity of 13.5 to 15.6 by axis.", "Only the nearest neighbours are listed, so longer bonds may be left out.", "A shallow level's depth isn't the hybrid's own, since the model takes its mass and permittivity from the study in r²SCAN.", "The remaining notes are on the crystal's structure and ground state.", "The gap in r²SCAN+rVV10 is typically 20 to 30% too narrow, by our tests."], "structure": {"cell": {"a": 4.47, "c": 7.724}, "sites": [["Ba", "1a", 0, 0, 0], ["Mg", "2d", "1/3", "2/3", 0.3772], ["As", "2d", "1/3", "2/3", 0.7265]], "relaxed_in": "r²SCAN+rVV10", "starting_structure": "a calculated one from the Materials Project"}, "values": {"host_band_gap_eV": 1.67, "stable_charges": [0, -1], "transition_levels": [{"charges": "0/-1", "above_valence_band_eV": 0.04, "below_conduction_band_eV": 1.63, "kind": "shallow acceptor"}]}, "ground_state": {"method": "r²SCAN+rVV10", "program": "our DFT code", "energy_above_hull_meV_per_atom": 0, "magnetic_order": "none"}, "notes_on_the_results": {"notes": ["VASP then ran HSE06 on two of the defect's structures and on the perfect cell, with the atoms held. Those are the states that were stable in r²SCAN or might become so, and the hybrid hasn't tested any other charge. The valence-band top is the perfect cell's highest level, moved by r²SCAN's step from its k-point to the true top, and the gap of 1.7 eV is HSE06's by our DFT code.", "As the Fermi level rises through the gap, the defect's charge goes from 0 to −1. (0/−1) is shallow: no deeper state of its hole was found, and a hydrogen-like model with a calculated band mass of 0.55 free-electron masses binds it by roughly 0.038 eV. No positive state was found to be stable in the gap.", "Counting from the valence-band top, the study from r²SCAN+rVV10's energies, in the same gap, has (0/−1) shallow, about 0.038 eV from the valence-band top by a hydrogen-like model.", "At a charge of −1, it has 6 As at 3.36 to 3.39 Å and 6 Mg at 3.87 Å, where Ba had 6 As at 3.34 Å and 6 Mg at 3.89 Å."]}, "run_times": {"this_property": ["Our DFT code, r²SCAN single point, 2 runs (5 atoms): 5 s (75 k-points) and 10 s (375 k-points) on 4 vCPUs (AMD EPYC).", "Our DFT code, r²SCAN single point with band energies, 4 runs (5 atoms): from 6 s (75 k-points, bands at 12 k-points) to 11 s (75 k-points, bands at 68 k-points) on 4 vCPUs (AMD EPYC), summing to 33 s.", "Our DFT code, HSE06 single point with band energies (5 atoms, 144 k-points, bands at 1 k-point): 24 s on 16 vCPUs (AMD EPYC).", "Our DFT code, r²SCAN DFPT Γ-point phonons, permittivity and Born charges with their ground state (5 atoms, 144 k-points, 320-point k-mesh for the density and further k-points of its own for the field's response): 25 s on 16 vCPUs (AMD EPYC).", "pydefect, finite-size charge corrections, 17 runs: 2 to 3 s each on 4 vCPUs, summing to 43 s.", "Its runs, timed or not, include those on the perfect crystal, and the semilocal search for the defect's structures."]}}